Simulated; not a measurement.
{"formula": "Fe4Ni15Sb", "space_group": "P4/mmm", "property": "magnetic ground state among collinear orders", "method": {"name": "r²SCAN", "program": "dft", "known_error": "On metals of V to Ni other than oxides and halides in our tests, it told rightly whether a magnet has a net moment or is an antiferromagnet in 82 of 96, made strong magnets' net moments 14% too large on average, and gave moments to 13 of 22 that have no magnetic order. Its competing phases and elements may have used any of our builds. Put on one zero, their energies agreed within 0.13 meV per atom in nine of ten, but about one magnetic run in fifty ended in another state."}, "notes": ["The moments are spins alone, and a site's is that within a sphere whose radius is about 0.4 of its atom's shortest bond.", "A label such as Fe1 counts that element's sites, in the structure's order.", "The values with spin–orbit coupling rest on a further run, with no atom moved and the spins started along c. All the others leave it out.", "r²SCAN puts the magnetic metals Cr, Fe and Co too low in energy beside many of their compounds, so one that has been made can seem unstable, most of all where that element is among its competing phases.", "Plain r²SCAN's moments in the antiferromagnetic metals that we tested were about right where the measured ones are large, but 1 to 2 μB too high where those are about 2 μB or less. Plain r²SCAN also gives moments, small or large, to many metals that have no magnetic order."], "caution": "Some of these results are doubtful; see the notes after them.", "structure": {"cell": {"a": 3.561, "c": 17.695}, "sites": [["Fe", "2g", 0, 0, 0.207], ["Fe", "2g", 0, 0, 0.4022], ["Ni", "1c", 0.5, 0.5, 0], ["Ni", "2e", 0, 0.5, 0.5], ["Ni", "2h", 0.5, 0.5, 0.2061], ["Ni", "2h", 0.5, 0.5, 0.4022], ["Ni", "4i", 0, 0.5, 0.1098], ["Ni", "4i", 0, 0.5, 0.3044], ["Sb", "1a", 0, 0, 0]], "relaxed_in": "r²SCAN", "starting_structure": "a calculated one from the Alexandria database"}, "values": {"magnetic_order": "antiferromagnetic", "kind_of_order_is_decided_in_this_method": false, "net_moment_μB_per_formula_unit": 0.0, "site_moments_μB": {"Fe1": [3.22, -3.22], "Fe2": [3.21, -3.21], "Ni2": [0.82, -0.82], "Ni3": [0.81, -0.81], "Ni4": [0.78, -0.78], "Ni5": [0.58, -0.58], "Ni6": [0.82, -0.82]}, "with_spin_orbit": {"sizes_of_spin_moments_μB": {"Fe": 3.21, "Ni": {"from": 0.0, "to": 0.81}}}, "without_it_on_the_same_k_points": {"sizes_of_spin_moments_μB": {"Fe": 3.22, "Ni": {"from": 0.0, "to": 0.81}}}, "list_of_orders": [{"order": "the ground state's order (spins opposed in none of the Fe1–Fe2 pairs at 3.46 Å, none of the Fe2–Fe2 pairs at 3.47 Å and all of the Fe1–Fe1 pairs at 7.35 Å)", "energy_meV_per_magnetic_atom": -1.4}, {"order": "parallel spins", "energy_meV_per_magnetic_atom": 0}, {"order": "spins opposed in none of the Fe1–Fe2 pairs at 3.46 Å, all of the Fe2–Fe2 pairs at 3.47 Å and all of the Fe1–Fe1 pairs at 7.35 Å", "energy_meV_per_magnetic_atom": 23}, {"order": "spins opposed in all of the Fe1–Fe2 pairs at 3.46 Å, none of the Fe2–Fe2 pairs at 3.47 Å and all of the Fe1–Fe1 pairs at 7.35 Å", "energy_meV_per_magnetic_atom": 49}]}, "ground_state": {"method": "r²SCAN", "program": "dft", "energy_above_hull_meV_per_atom": 19}, "notes_on_the_results": {"notes": ["By their coarse meshes of k-points, the list's energies can be several meV off.", "The magnetic order is undecided, since the lowest states are too close to rank with confidence. One of them has a net moment of 22.2 μB per formula unit, and the values are for another. Spins are parallel out to 3.56 Å, and opposed in all of the Ni5–Ni5 pairs at 3.89 Å and in none of the Ni5–Ni6 pairs at 4.27 Å.", "This is the lowest state found from 29 collinear starts. The list's distances and energies, per magnetic atom, are from rougher runs with fewer k-points, on the structure relaxed from parallel spins. With the two compared states relaxed and with the full k-points, this state lies 1.1 meV per magnetic atom below parallel spins. The list leaves out further states, from +23 up. The atoms that count as magnetic here are all of the Fe and 93% of the Ni."]}}